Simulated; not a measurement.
{"formula": "GaAl7N8", "space_group": "Cm", "property": "vacancy", "of": {"defect": "Al vacancy", "site": ["Al", "4b", 0.3348, 0.2494, 0.1681], "charge": 0}, "method": {"name": "r²SCAN supercell, relaxed in a fixed cell", "program": "dft", "known_error": "In 25 pure metals the vacancy's energy was 0.3 eV from the measured one on average and up to 1.1 eV off, and five vacancies other than O's in compounds with a gap were 0.2 to 1.1 eV too low; no alloy or metallic compound was checked, and of magnetic compounds only two oxides, whose O vacancies were 0.3 and 0.9 eV too high."}, "notes": ["It is in a supercell of 96 atoms that repeats every 10.0 Å.", "In the compound the chemical potential of Al is at most its element's, and wherever it is lower, the vacancy costs less by as much.", "Only the neutral defect was calculated, though in a crystal with a gap a charged one may cost less.", "An element's sites are numbered in the order in which the structure lists them.", "The remaining notes are on the crystal's structure and ground state.", "The gap in r²SCAN is typically 20 to 30% too narrow, by our tests."], "caution": "Some of these results are doubtful; see the notes after them.", "structure": {"cell": {"a": 10.018, "b": 6.231, "c": 7.364, "beta": 132.88}, "sites": [["Ga", "2a", 0, 0, 0], ["Al", "2a", 0.0854, 0, 0.6667], ["Al", "2a", 0.5012, 0, 0.0005], ["Al", "2a", 0.5827, 0, 0.666], ["Al", "4b", 0.2511, 0.2502, 0.5007], ["Al", "4b", 0.3348, 0.2494, 0.1681], ["N", "2a", 0.3109, 0, 0.0007], ["N", "2a", 0.3929, 0, 0.6667], ["N", "2a", 0.8053, 0, 1], ["N", "2a", 0.8928, 0, 0.6602], ["N", "4b", 0.0613, 0.2506, 0.5007], ["N", "4b", 0.1471, 0.2547, 0.1709]], "relaxed_in": "r²SCAN", "starting_structure": "an ordered model of a disordered alloy, made by putting other elements into a structure from the Materials Project or the Crystallography Open Database and relaxing it with the learned potential PET-OMat"}, "values": {"formation_energy_with_its_atom_put_in_its_element_eV": 9.52, "the_same_with_no_atom_moved_eV": 10.23, "element_as": "fcc Al (space group Fm-3m)", "change_of_net_moment_muB": 3.0}, "ground_state": {"method": "r²SCAN", "program": "dft", "energy_above_hull_meV_per_atom": 3, "magnetic_order": "none"}, "notes_on_the_results": {"notes": ["Of the sites that DFT relaxed, the cheapest is Al5.", "Relaxing moves the nearest atoms: 4 N by 0.20 Å outwards on average.", "The crystal's gap in r²SCAN is 4.47 eV, and the vacancy leaves 1.0 electrons in it, about 0.3 eV above the valence band, and 3.0 empty states in it, about 1.4 eV above the valence band.", "Many real oxides, nitrides and halides trap a hole on one or two anions beside a cation's vacancy, and a functional without exact exchange tends to spread it. So such a vacancy's empty levels may lie much deeper in the gap, and nothing here shows that it is a shallow acceptor.", "A learned potential (PET-OMat) gave DFT its first guesses, and found no other low minimum by pushing the atoms around this vacancy. 12 further starting structures for DFT, on three of the sites, had a new bond between two of the vacancy's anions. Those gave no clearly lower form. Also relaxed: Al3 from its first guess, at the same energy (its largest move is N's 0.21 Å and its highest filled level lies about 0.3 eV above the valence band); Al1 from its first guess, 0.02 eV higher (its largest move is N's 0.22 Å and its highest filled level lies about 0.3 eV above the valence band); Al2, 0.02 eV higher (its largest move is N's 0.21 Å and its highest filled level lies about 0.4 eV above the valence band); Al4, 0.03 eV higher; Al3 from a starting structure with bonded anions, 2.55 eV higher; Al3 from a starting structure with bonded anions, 2.75 eV higher; Al1 from a starting structure with bonded anions, 2.82 eV higher; Al5 from a starting structure with bonded anions, 2.85 eV higher; Al1 from a starting structure with bonded anions, 2.88 eV higher."]}, "run_times": {"this_property": ["The learned potential PET-OMat, relaxations of a supercell with a vacancy (95 atoms, 5 defect positions): 2.2 min on 16 vCPUs (AMD EPYC).", "r²SCAN relaxation in a fixed cell, 35 runs (6 k-points): from 18 s (96 atoms, 4 steps) to 1.8 min (95 atoms, spin-polarised, 5 steps) on 16 vCPUs, summing to 26 min.", "r²SCAN single point, 56 runs (95 atoms, spin-polarised): from 21 s (6 k-points) to 96 s (3×3×3 k-mesh) on 16 vCPUs, summing to 33 min.", "r²SCAN single point, 2 runs (16 atoms): 11 s (36 k-points) and 22 s (162 k-points) on 4 vCPUs (AMD EPYC).", "Together these used 16 vCPU-hours.", "Its runs, timed or not, include those on the perfect crystal, but not any shared ones behind its element's energy."]}}